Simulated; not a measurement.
{"material": "amorphous SiO₂/largely crystalline HfO₂ with an oxide layer of 50% Al and 50% Bi", "family": "dipole layers between amorphous silica and largely crystalline hafnia", "design": {"dopant": "Bi", "codopant": "Al", "share": 50}, "added_cations_1e14_per_cm2": {"Al": 3.63, "Bi": 3.63}, "method": "Learned potentials made this structure. NEP89 quenched the two films, and PET-MAD relaxed them, and then, with every mass set to 25 u, melted the middle of the stack at 5000 K, held it at 3200 K for 4.5 ps, cooled it to 1400 K in 9 ps and then to 100 K, and relaxed it. r²SCAN at 500 eV (PAW, Γ point, dipole correction) then relaxed it for up to 12 steps, towards 0.12 eV/Å. Atoms tagged 0 stayed where the potentials put them, and those tagged 2 moved as one body. The undoped stacks' and crystalline oxides' values were calculated beforehand in the DFT code, with the same PAW files. A threshold shift is the vacuum step of a blank, which is the same stack with a layer of HfO₂, less this stack's.", "check_against_measurements": "This method missed its check: for six elements, differences between mean shifts were 0.32 V off, where 0.25 was allowed and predicting no change gives 0.44. That supports a large change's direction, and not its size. The other quantities are unchecked. Measured with Al alone, in other stacks: +40 mV for each 10¹⁴/cm² (Suarez-Segovia et al., IEEE Electron Device Letters), and +0.12 V for 0.56 nm of its oxide (Zheng et al., IEEE Transactions on Electron Devices, 2022). No measured shift was compared for Bi.", "limits": "There is no silicon channel, gate metal or fixed charge, and the layer was put at the interface by hand. The potentials have no explicit long-range electrostatics. PET-MAD's energies favour large dipoles more than r²SCAN's do, so it probably exaggerates differences between layers. The slab's free faces can set its gap. The melt's height is fixed by an assumed volume for each oxide, which the added thickness mostly repeats.", "note": "This is one small glass. Its step scatters from glass to glass by 0.6 to 1.2 V, depending on the layer, so only the mean of many is a prediction. A state's shares are as the DFT code divides it among the atoms, and another division would give other shares.", "zero_of_the_shifts": "The blank only adds HfO₂ to HfO₂, which should shift nothing, yet its vacuum step lies 0.26 ± 0.05 V from that of the stack with no layer, for an unknown cause. So the zero of these shifts is unsure by about that much, and those from the blank were mostly more negative than the measured ones.", "threshold_shift_of_all_cells_V": {"mean": -0.333, "standard_error": 0.073, "cells": 126, "mean_from_the_stack_with_no_layer": -0.07}, "r2SCAN": {"vacuum_step_hafnia_less_silica_eV": -1.283, "slab_gap_eV": 3.48, "highest_filled_state_shares": {"Si": 0.04, "O": 0.8, "Hf": 0.01, "Bi": 0.15, "Al": 0.0}, "lowest_empty_state_shares": {"Si": 0.03, "O": 0.44, "Hf": 0.0, "Bi": 0.52, "Al": 0.01}, "threshold_shift_V": -0.113, "largest_force_left_eV_per_angstrom": 0.301, "dopants": {"Al": {"effective_coordination_number": 4.13, "oxygen_bond_angstrom": 1.79, "share_of_its_oxygens_on_Si": 0.29, "share_of_its_oxygens_on_Hf": 0.71}, "Bi": {"effective_coordination_number": 3.2, "oxygen_bond_angstrom": 2.158, "share_of_its_oxygens_on_Si": 0.57, "share_of_its_oxygens_on_Hf": 0.43}}, "Si_O_Si_bridges": 43, "oxygens_on_one_Si": 10, "O_O_bonds": 0}, "structure_from_the_learned_potentials": {"cell_angstrom": [10.5, 10.5, 29.0], "elements": "Si O O Si O O O O O O O O O O Si O O O O Si O Si O Si O O O Si O O Si O Si Si O O O O O Si O O Si Si Si Si Si O O O O O O Si Si O O O Si Si Si Si O O O O O O Si Si O O O O Hf O O Hf Hf O O Hf O O O O O Hf Hf O O Hf Hf O O Hf O O O O O Hf O O O Hf Hf Hf O O Hf O O O Hf O O O O O O O O Hf O Hf Hf Hf Hf O O O O O O O O Hf Hf Hf Hf O O O O Bi Bi O Bi Al O O Al Al O O O O O O O O Al Bi", "tags": "10011111001101001000000010101101100110010001010000011001001111001111100122122122222111111222112121112121222112121222112211221121211122121222111111111111111111111111", "positions_angstrom": [[5.521, 5.592, 9.881], [6.033, 1.217, 6.282], [3.886, 8.082, 8.598], [4.7, 3.859, 12.344], [7.381, 2.208, 11.033], [1.165, 6.109, 11.898], [10.148, 0.587, 9.752], [8.504, 4.569, 11.48], [4.447, 2.524, 8.008], [1.002, 2.716, 5.245], [0.442, 1.907, 14.189], [5.694, 2.783, 12.996], [8.086, 0.843, 7.968], [1.409, 7.646, 9.74], [3.244, 1.565, 8.538], [6.092, 9.52, 7.814], [10.097, 4.631, 13.577], [9.304, 9.105, 8.017], [6.905, 5.936, 6.01], [1.547, 9.244, 5.849], [5.449, 5.414, 8.261], [9.769, 4.477, 8.478], [0.288, 3.91, 7.378], [2.596, 6.413, 5.972], [4.024, 0.715, 11.972], [10.462, 9.365, 5.57], [8.031, 9.652, 10.257], [6.982, 0.121, 6.984], [3.219, 3.181, 12.267], [5.249, 4.279, 10.865], [2.14, 1.703, 5.86], [4.557, 5.111, 13.434], [8.056, 6.117, 11.276], [4.805, 9.402, 8.785], [7.857, 9.764, 5.916], [8.962, 3.288, 9.206], [4.492, 6.64, 10.593], [8.753, 5.523, 7.788], [1.642, 5.239, 5.374], [2.908, 1.772, 11.53], [5.622, 3.816, 6.109], [9.032, 7.354, 5.953], [8.516, 5.862, 6.224], [6.956, 1.873, 12.579], [4.952, 2.414, 6.458], [0.002, 0.871, 11.323], [9.152, 8.893, 6.381], [4.192, 6.049, 5.952], [2.104, 0.169, 5.308], [2.278, 7.878, 5.267], [9.487, 4.816, 5.362], [2.91, 2.121, 9.971], [1.533, 1.024, 11.74], [5.515, 5.344, 6.625], [2.284, 7.912, 8.349], [5.242, 9.584, 10.338], [2.138, 6.531, 7.527], [2.01, 1.713, 7.496], [8.869, 10.302, 9.043], [0.45, 6.535, 10.484], [0.507, 5.941, 13.467], [8.657, 3.147, 10.762], [3.814, 0.082, 8.376], [1.738, 9.137, 7.452], [0.203, 5.231, 9.578], [9.423, 7.041, 10.876], [7.055, 6.08, 10.01], [4.841, 8.795, 12.82], [5.123, 10.058, 11.876], [0.465, 4.179, 5.787], [3.65, 2.209, 5.51], [8.742, 0.924, 17.438], [7.314, 10.095, 23.688], [2.066, 3.084, 23.706], [7.622, 8.562, 19.522], [2.066, 10.088, 23.694], [4.509, 6.581, 23.755], [2.455, 8.308, 19.642], [5.938, 3.084, 22.214], [9.753, 3.088, 23.752], [7.313, 3.091, 23.682], [0.693, 10.089, 22.222], [9.755, 6.591, 23.746], [1.127, 8.335, 18.104], [8.76, 6.822, 19.849], [8.82, 10.017, 19.796], [5.478, 3.827, 15.98], [4.091, 2.662, 17.028], [7.622, 5.209, 19.593], [2.066, 6.591, 23.704], [4.509, 3.079, 23.75], [0.695, 3.09, 22.231], [2.386, 4.894, 19.597], [1.555, 5.374, 17.896], [10.078, 4.839, 21.936], [4.885, 10.265, 18.626], [2.102, 8.336, 21.742], [0.893, 10.033, 20.054], [2.958, 1.288, 16.121], [4.061, 8.437, 18.206], [7.35, 8.338, 21.737], [10.288, 6.633, 18.394], [10.076, 8.34, 21.93], [0.996, 6.572, 20.1], [2.105, 4.841, 21.749], [8.608, 8.339, 23.319], [3.358, 1.331, 23.327], [9.316, 2.933, 17.724], [3.518, 6.572, 19.787], [7.352, 4.846, 21.733], [2.026, 1.25, 19.677], [4.509, 10.081, 23.752], [0.423, 3.332, 16.506], [9.755, 10.089, 23.745], [8.605, 1.339, 23.316], [7.349, 1.34, 21.73], [0.663, 1.326, 18.116], [7.307, 3.387, 18.595], [10.077, 1.342, 21.932], [4.822, 1.332, 21.931], [6.153, 6.631, 19.99], [3.34, 10.106, 19.946], [4.827, 4.835, 21.94], [3.358, 8.331, 23.328], [6.742, 5.729, 17.72], [4.824, 6.451, 18.153], [8.605, 4.839, 23.319], [10.143, 9.945, 18.33], [5.939, 10.085, 22.22], [1.347, 3.138, 20.077], [0.214, 10.01, 16.121], [9.057, 8.28, 17.877], [2.102, 1.344, 21.742], [4.825, 8.333, 21.937], [4.07, 4.444, 18.44], [7.315, 6.59, 23.698], [9.965, 10.28, 12.33], [0.696, 6.59, 22.228], [5.944, 6.585, 22.225], [3.361, 4.832, 23.332], [1.034, 1.389, 15.942], [6.063, 9.933, 20.125], [3.755, 1.722, 18.777], [2.932, 3.994, 15.898], [10.409, 7.445, 13.755], [7.232, 0.062, 16.303], [1.072, 8.064, 15.55], [5.609, 1.147, 17.11], [3.717, 7.04, 12.452], [9.738, 2.931, 13.55], [6.485, 0.282, 12.507], [9.908, 2.44, 11.612], [6.9, 4.136, 16.954], [4.26, 4.982, 15.276], [9.478, 4.724, 18.698], [4.351, 6.423, 16.205], [7.405, 6.846, 12.504], [8.152, 2.136, 13.585], [0.033, 6.371, 16.325], [6.566, 9.217, 17.766], [8.316, 3.524, 16.188], [1.767, 5.747, 14.502], [1.323, 4.874, 16.169], [8.331, 8.968, 12.272]]}, "structure_after_r2SCAN": {"cell_angstrom": [10.5, 10.5, 29.0], "elements": "Si O O Si O O O O O O O O O O Si O O O O Si O Si O Si O O O Si O O Si O Si Si O O O O O Si O O Si Si Si Si Si O O O O O O Si Si O O O Si Si Si Si O O O O O O Si Si O O O O Hf O O Hf Hf O O Hf O O O O O Hf Hf O O Hf Hf O O Hf O O O O O Hf O O O Hf Hf Hf O O Hf O O O Hf O O O O O O O O Hf O Hf Hf Hf Hf O O O O O O O O Hf Hf Hf Hf O O O O Bi Bi O Bi Al O O Al Al O O O O O O O O Al Bi", "tags": "10011111001101001000000010101101100110010001010000011001001111001111100122122122222111111222112121112121222112121222112211221121211122121222111111111111111111111111", "positions_angstrom": [[5.466, 5.633, 9.863], [6.033, 1.217, 6.282], [3.886, 8.082, 8.598], [4.736, 3.919, 12.246], [7.395, 2.228, 11.068], [1.103, 6.136, 11.827], [10.174, 0.559, 9.784], [8.384, 4.652, 11.382], [4.447, 2.524, 8.008], [1.002, 2.716, 5.245], [0.254, 2.175, 14.24], [5.655, 2.827, 12.975], [8.086, 0.843, 7.968], [1.388, 7.678, 9.718], [3.244, 1.565, 8.538], [6.092, 9.52, 7.814], [9.934, 4.874, 13.605], [9.304, 9.105, 8.017], [6.905, 5.936, 6.01], [1.547, 9.244, 5.849], [5.449, 5.414, 8.261], [9.769, 4.477, 8.478], [0.288, 3.91, 7.378], [2.596, 6.413, 5.972], [4.006, 0.781, 11.928], [10.462, 9.365, 5.57], [8.017, 9.676, 10.239], [6.982, 0.121, 6.984], [3.238, 3.284, 12.189], [5.339, 4.268, 10.782], [2.14, 1.703, 5.86], [4.707, 5.247, 13.252], [8.01, 6.215, 11.242], [4.805, 9.402, 8.785], [7.857, 9.764, 5.916], [8.896, 3.323, 9.172], [4.266, 6.506, 10.521], [8.753, 5.523, 7.788], [1.642, 5.239, 5.374], [2.876, 1.843, 11.522], [5.622, 3.816, 6.109], [9.032, 7.354, 5.953], [8.516, 5.862, 6.224], [6.933, 1.918, 12.593], [4.952, 2.414, 6.458], [-0.028, 1.012, 11.354], [9.152, 8.893, 6.381], [4.192, 6.049, 5.952], [2.104, 0.169, 5.308], [2.278, 7.878, 5.267], [9.487, 4.816, 5.362], [2.829, 2.114, 9.95], [1.508, 1.114, 11.846], [5.515, 5.344, 6.625], [2.284, 7.912, 8.349], [5.24, 9.601, 10.337], [2.138, 6.531, 7.527], [2.01, 1.713, 7.496], [8.894, 10.32, 9.045], [0.4, 6.565, 10.42], [0.486, 6.046, 13.398], [8.649, 3.203, 10.754], [3.814, 0.082, 8.376], [1.738, 9.137, 7.452], [0.213, 5.235, 9.55], [9.383, 7.089, 10.771], [6.904, 6.33, 10.067], [4.746, 8.819, 12.768], [5.079, 10.098, 11.868], [0.465, 4.179, 5.787], [3.65, 2.209, 5.51], [9.19, 1.121, 17.162], [7.803, 10.322, 23.416], [2.555, 3.311, 23.433], [8.072, 8.769, 19.269], [2.555, 10.316, 23.421], [4.998, 6.808, 23.482], [2.938, 8.526, 19.377], [6.427, 3.311, 21.942], [10.242, 3.315, 23.479], [7.802, 3.318, 23.409], [1.182, 10.316, 21.949], [10.244, 6.818, 23.473], [1.578, 8.551, 17.854], [9.23, 7.01, 19.611], [9.281, 10.223, 19.551], [5.964, 4.006, 15.716], [4.506, 2.767, 16.605], [8.104, 5.416, 19.328], [2.555, 6.818, 23.432], [4.998, 3.306, 23.477], [1.184, 3.318, 21.958], [2.891, 5.111, 19.33], [2.047, 5.637, 17.648], [10.567, 5.066, 21.664], [5.357, 10.45, 18.327], [2.591, 8.564, 21.47], [1.372, 10.266, 19.782], [3.29, 1.571, 15.601], [4.514, 8.643, 17.947], [7.839, 8.566, 21.464], [10.762, 6.848, 18.178], [10.566, 8.567, 21.658], [1.493, 6.799, 19.849], [2.594, 5.068, 21.476], [9.097, 8.566, 23.046], [3.847, 1.559, 23.055], [9.849, 3.092, 17.585], [4.008, 6.796, 19.54], [7.841, 5.074, 21.46], [2.497, 1.459, 19.41], [4.998, 10.308, 23.48], [0.887, 3.554, 16.362], [10.244, 10.316, 23.472], [9.094, 1.566, 23.043], [7.838, 1.567, 21.458], [1.085, 1.53, 17.845], [7.853, 3.543, 18.302], [10.566, 1.569, 21.659], [5.311, 1.559, 21.658], [6.651, 6.866, 19.698], [3.821, 10.341, 19.67], [5.316, 5.062, 21.667], [3.847, 8.558, 23.055], [7.231, 5.868, 17.457], [5.312, 6.652, 17.912], [9.094, 5.066, 23.047], [10.589, 10.132, 18.096], [6.428, 10.312, 21.947], [1.814, 3.353, 19.78], [0.599, 10.16, 15.885], [9.497, 8.481, 17.645], [2.591, 1.571, 21.47], [5.314, 8.56, 21.664], [4.571, 4.659, 18.21], [7.804, 6.817, 23.426], [9.88, 10.454, 12.384], [1.185, 6.817, 21.955], [6.433, 6.812, 21.952], [3.85, 5.059, 23.06], [1.337, 1.562, 15.675], [6.53, 10.159, 19.841], [4.144, 1.886, 18.349], [3.402, 4.275, 15.679], [10.553, 7.619, 13.663], [7.732, 0.179, 15.991], [1.377, 8.239, 15.275], [6.036, 1.263, 16.706], [3.592, 7.054, 12.376], [9.432, 3.297, 14.196], [6.439, 0.323, 12.534], [9.934, 2.553, 11.474], [7.376, 4.273, 16.706], [4.77, 5.201, 15.082], [9.966, 4.906, 18.468], [4.867, 6.654, 15.967], [7.506, 6.924, 12.547], [8.062, 2.224, 13.671], [0.406, 6.562, 16.148], [7.02, 9.379, 17.497], [8.8, 3.629, 15.883], [1.87, 5.783, 14.254], [1.766, 5.073, 15.957], [8.322, 9.066, 12.247]]}, "run_times": ["melt and quench of 2 cells with the learned potential PET-MAD, 64 runs (164 atoms): 3,528 to 5,524 s each on 4 vCPUs (AMD EPYC).", "r²SCAN relaxation, 128 runs (164 atoms): 132 to 892 s each on 16 vCPUs (AMD EPYC, Intel Xeon).", "HSE06 single point, 4 runs (164 atoms): 434 to 742 s each on 16 vCPUs (AMD EPYC, Intel Xeon)."]}